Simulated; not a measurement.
{"formula": "Gd3Ga5O12", "space_group": "Ia-3d", "property": "sound speeds, the Debye temperature, and rough estimates of the thermal conductivity", "method": {"name": "Christoffel's equation for sound, starting from the crystal as relaxed in revPBE", "program": "dft", "run_in": "revPBE", "by_quantity": ["Debye temperature, longitudinal speed of sound, transverse speed of sound: revPBE, from the elastic constants"], "in_general": "The elastic constants, from strained cells in the ground state's own method, give the speeds and the Debye temperature. Cahill's model gives the conductivity of a glass, and Slack's formula a rough one for the crystal, with no scattering calculated and the anharmonicity guessed from Poisson's ratio. In our test on 51 measured crystals, with r²SCAN's elastic constants, Slack's was typically off by a factor of 2.6, either way. The ground state's own program gives the stresses. Our own scripts fit the elastic constants to them, and apply the published formulas."}, "values": {"longitudinal_sound_speed_of_a_polycrystal_in_km/s": 5.96, "shear_sound_speed_of_a_polycrystal_in_km/s": 3.31, "Debye_mean_of_the_sound_speeds_in_km/s": 3.68, "highest_sound_speed_in_any_direction_in_km/s": 6.03, "lowest_sound_speed_in_any_direction_in_km/s": 3.17, "acoustic_impedance_of_a_polycrystal_in_MRayl": 40.1, "Debye_temperature_from_the_elastic_constants_in_K": 473, "least_lattice_thermal_conductivity_at_300_K_by_Cahill's_model_in_W/(m_K)": 1.11, "lattice_thermal_conductivity_at_300_K_by_Slack's_formula_in_W/(m_K)": 2.6}, "structure": {"cell": {"a": 12.596}, "sites": [["Gd", "24c", 0.125, 0, 0.25], ["Ga", "16a", 0, 0, 0], ["Ga", "24d", 0.375, 0, 0.25], ["O", "96h", 0.0276, 0.0537, 0.6501]], "relaxed_in": "revPBE", "starting_structure": "a measured one from the Crystallography Open Database"}, "notes_on_the_results": {"notes": ["Sound, from the elastic constants by the DFT code's revPBE: in a polycrystal 5.96 km/s lengthwise and 3.31 in shear, from a bulk modulus of 141 GPa, a shear modulus of 73.6 GPa and a density of 6.73 g/cm³. Its acoustic impedance is 40.1 MRayl.", "The three waves' speeds in km/s are 5.86, 3.40 and 3.40 along a. Over all directions they range from 3.17 to 6.03.", "Debye temperature: 473 K, from a mean speed of 3.68 km/s, which is over the single crystal's directions and weights the slowest waves most.", "Cahill's model gives 1.11 W/(m K) at 300 K for the conductivity that its lattice would have as a glass, which is roughly the least that it could have.", "Slack's formula gives 2.6 W/(m K) at 300 K, for 80 atoms in the primitive cell and a Grüneisen parameter of 1.64, which is only guessed from Poisson's ratio, 0.28. No scattering of phonons was calculated."]}, "run_times": {"this_calculation": ["revPBE relaxation in a fixed cell for the elastic constants, 5 runs (80 atoms, 3×3×3 k-mesh, spin-polarised): from 6.3 min (3 steps) to 23 min (5 steps) on 16 vCPUs, summing to 84 min."]}}